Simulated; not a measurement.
{"material": "ZrO2 with Ti on 6.25% of the cation sites, as a (001) film at -2% biaxial strain", "series": ["Fluorite oxides with 2 Ti on cation sites, in a cell of 32 formula units, as a (001) film at -2% strain: the host changes", "ZrO2 with 2 X on cation sites, in a cell of 32 formula units, as a (001) film at -2% strain: the element X changes", "ZrO2 with 2 Ti on cation sites, in a cell of 32 formula units, as a (001) film: the strain changes", "ZrO2 with n Ti on cation sites, in a cell of 32 formula units, as a (001) film at -2% strain: the number n changes"], "method": "Plane-wave PAW DFT in our DFT code, with static nuclei, in a neutral periodic cell of 32 formula units, Zr30Ti2O64. Structures were searched with the learned potential PET-MAD, which also proposed the steps, and relaxed on r²SCAN+rVV10's forces at the k-point (¼, ¼, ¼). Values in r²SCAN, PBEsol and LDA are each relaxed again in that functional, on its own lattice, and HSE06's are single points on the r²SCAN+rVV10 structures. Energies, gaps and charges are taken on four k-points that include Γ, after a search for lower electronic states, which also tries spin in the main method, and in the others if the gap is narrow. A gap is between the last filled and the first empty level there, a defect's included. The smooth cutoff is centred at 570 eV, or 510 eV in HSE06. The film is a bulk cell with no surfaces, whose plane is held at this strain from the same composition's stress-free polar phase (positive is tensile). It can stretch and shear out of that plane. The polar phase's long axis is a, its polar and spacer layers alternate along b, and its polar axis is c. Space groups are those of the pure oxides. Each phase was tested for a plateau by relaxing its atoms further, towards 0.001 eV/Å, and then its cell if they moved, and any fall of over 0.5 meV per formula unit was kept. The cations are in one fixed quasi-random arrangement. Coordinations are Hoppe's effective ones, with their weighted bond lengths. The search for the tetragonal phase leans against forms in which Hf and Zr lose their eighth bond, and of two searches for a sevenfold phase, one that keeps it whole is preferred to one that half collapses. Each rival phase is clamped to the same plane, in the lowest of the orientations that fit it best. The polar phase has the film's named orientation, and is listed again in its own lowest one, which is the fair match for its rivals. Lattices are in the first one's axes. The orientations that are tried follow the pure phase's shape and symmetry, so with dopants or vacancies an untried one can lie lower. The other methods keep the main one's orientations, which needn't be their lowest, as the functionals differ in how far they favour a denser one. A phase that wasn't found may last in an orientation that fits less well. Two cells' levels are lined up by the mean electrostatic potential at their O atoms. There is no vibrational, surface or interface energy.", "known_errors": ["The checks against measurements give mean differences, for r²SCAN+rVV10 unless another method is named. Our marks were set beforehand. A value's is in brackets, and changes between compositions or stresses have to be within 50% of their size, with 80% going the right way.", "The polar phase's lattice constants, against measured ones of HfO2 with Ce, Y or Zr and of ZrO2: 0.6% off on 16 values (mark 1%). This met our marks.", "The HSE06 gap, against a film of Hf0.5Zr0.5O2: 6% too high on 1 value (mark 10%). This met our marks.", "The tetragonal phase's energy over the monoclinic's at 0 K, against the heats of that change in hot HfO2 and ZrO2: 28% too high on 2 values (mark 30%); the change is 98% off. This missed our marks.", "Whether the dopants with which one lab found a high remanent polarisation (Y, La, Sr, Ba, Nd, Sm and Er) favour polar over monoclinic HfO2, at 6.25%, more than those with a low one (Al, Ga, In, Mg, Co and Ni): 42 of 42 pairs go the right way. This met our marks. The order within either group wasn't tested.", "Which way HfO2's phases move with more Y, Sr, Ba, Mg or Ce, against experiment: 5 of 6 go the right way. This met our marks. The wrong one is Mg's.", "Other dopants weren't checked, nor the effects of vacancies or strain.", "VASP's r²SCAN+rVV10 differs by 6% on 23 energies (of 36 meV per formula unit on average).", "In undoped crystals, on 33 energies (of 47 meV per formula unit on average), the differences from the RPA are 6% for r²SCAN+rVV10, 33% for r²SCAN, 13% for PBEsol, 35% for LDA and 50% for HSE06.", "A doped cell's stress-free phases are searched twice, the second time harder. So a lower form may remain.", "Another quasi-random arrangement of the dopants changed 84 energies between phases by 24% on average, and 28 meV per formula unit at most."], "energy_over_the_polar_phase_meV_per_formula_unit": {"monoclinic (P2₁/c)": {"r²SCAN+rVV10": -31.2, "r²SCAN": -45.5, "PBEsol": -47.2, "LDA": -33.7, "HSE06": -54.4, "methods_agree_on_the_sign": "yes"}, "antipolar orthorhombic (Pbca)": {"r²SCAN+rVV10": -34.9, "r²SCAN": -24.7, "PBEsol": -32.7, "LDA": -38.9, "HSE06": -24.1, "methods_agree_on_the_sign": "yes"}, "tetragonal (P4₂/nmc)": {"r²SCAN+rVV10": 12.3, "r²SCAN": 14.8, "PBEsol": 11.6, "LDA": 0.9, "HSE06": 11.1, "methods_agree_on_the_sign": "too close to tell"}, "best-oriented polar": {"r²SCAN+rVV10": -18.8, "r²SCAN": -14.6, "PBEsol": -18.9, "LDA": -22.0, "HSE06": -17.6, "methods_agree_on_the_sign": "yes"}}, "lowest_of_these": {"r²SCAN+rVV10": "antipolar", "r²SCAN": "monoclinic", "PBEsol": "monoclinic", "LDA": "antipolar", "HSE06": "monoclinic"}, "changes": {"from": "ZrO2 with Ti on 6.25% of the cation sites, as a (001) film at 0% biaxial strain", "the monoclinic (P2₁/c) phase's energy over that of the polar phase in the film's named orientation, in meV per formula unit": {"r²SCAN+rVV10": 0.7, "r²SCAN": -2.7, "PBEsol": 2.5, "LDA": 5.1, "HSE06": -2.0, "methods_agree_on_the_sign": "no"}, "the antipolar orthorhombic (Pbca) phase's energy over that of the polar phase in the film's named orientation, in meV per formula unit": {"r²SCAN+rVV10": -26.0, "r²SCAN": -22.6, "PBEsol": -25.6, "LDA": -28.2, "HSE06": -24.9, "methods_agree_on_the_sign": "yes"}, "the tetragonal (P4₂/nmc) phase's energy over that of the polar phase in the film's named orientation, in meV per formula unit": {"r²SCAN+rVV10": -8.1, "r²SCAN": -5.9, "PBEsol": -10.2, "LDA": -15.4, "HSE06": -8.5, "methods_agree_on_the_sign": "yes"}, "the best-oriented polar phase's energy over that of the polar phase in the film's named orientation, in meV per formula unit": {"r²SCAN+rVV10": -18.8, "r²SCAN": -14.6, "PBEsol": -18.9, "LDA": -22.0, "HSE06": -17.6, "methods_agree_on_the_sign": "yes"}, "the polar phase's gap, in eV": {"r²SCAN+rVV10": 0.04, "r²SCAN": 0.01, "PBEsol": 0.03, "LDA": 0.04, "HSE06": 0.05, "methods_agree_on_the_sign": "too close to tell"}, "the polar phase's last filled and first empty levels, in eV": {"HSE06": [0.03, 0.08]}}, "phases": {"polar orthorhombic (Pca2₁)": {"search": "PET-MAD relaxed 17 starts, of which 17 kept this phase, and r²SCAN+rVV10 refined 1.", "r²SCAN+rVV10": {"a_b_c_A": [5.159, 4.94, 5.132], "angles_deg": [90.2, 90.0, 90.0], "volume_per_cation_site_A3": 32.69, "by_element": {"Ti": {"coordination": 6.3, "bond_A": 2.019, "bader_charge_e": 2.35}, "Zr": {"coordination": 6.8, "bond_A": 2.129, "bader_charge_e": 2.69}, "O": {"coordination": 3.4, "bond_A": 2.118, "bader_charge_e": -1.33}}, "mean_anion_shifts_from_fluorite_A": {"tetragonal_along_a": 0.348, "polar_along_c": 0.305, "antipolar_along_c": 0.302}, "mean_stress_in_the_plane_GPa": -9.4, "rms_shift_from_the_pure_phase_A": 0.06}, "r²SCAN": {"a_b_c_A": [5.182, 4.951, 5.142], "angles_deg": [90.2, 90.0, 90.0]}, "PBEsol": {"a_b_c_A": [5.144, 4.929, 5.122], "angles_deg": [90.2, 90.0, 90.0]}, "LDA": {"a_b_c_A": [5.097, 4.895, 5.086], "angles_deg": [90.3, 90.0, 90.0]}, "gap_eV": {"r²SCAN+rVV10": 3.46, "r²SCAN": 3.44, "PBEsol": 3.06, "LDA": 3.08, "HSE06": 4.73}}, "monoclinic (P2₁/c)": {"search": "PET-MAD relaxed 20 starts, of which 20 kept this phase, and r²SCAN+rVV10 refined 3.", "r²SCAN+rVV10": {"a_b_c_A": [5.159, 4.94, 5.342], "angles_deg": [97.8, 90.0, 90.0], "volume_per_cation_site_A3": 33.72, "by_element": {"Ti": {"coordination": 5.8, "bond_A": 2.0, "bader_charge_e": 2.35}, "Zr": {"coordination": 6.7, "bond_A": 2.122, "bader_charge_e": 2.68}, "O": {"coordination": 3.4, "bond_A": 2.113, "bader_charge_e": -1.33}}, "mean_stress_in_the_plane_GPa": -8.9}, "r²SCAN": {"a_b_c_A": [5.182, 4.951, 5.373], "angles_deg": [98.0, 90.0, 90.0]}, "PBEsol": {"a_b_c_A": [5.144, 4.929, 5.352], "angles_deg": [98.2, 90.0, 90.0]}, "LDA": {"a_b_c_A": [5.097, 4.895, 5.302], "angles_deg": [98.2, 90.0, 90.0]}, "gap_eV": {"r²SCAN+rVV10": 3.57, "r²SCAN": 3.54, "PBEsol": 3.12, "LDA": 3.15, "HSE06": 4.81}, "last_filled_and_first_empty_levels'_shifts_from_the_polar_phase_eV": {"HSE06": [-0.11, -0.03]}}, "antipolar orthorhombic (Pbca)": {"search": "PET-MAD relaxed 18 starts, of which 18 kept this phase, and r²SCAN+rVV10 refined 2.", "r²SCAN+rVV10": {"a_b_c_A": [5.159, 4.94, 5.243], "angles_deg": [90.0, 89.9, 90.0], "volume_per_cation_site_A3": 33.4, "by_element": {"Ti": {"coordination": 6.3, "bond_A": 2.043, "bader_charge_e": 2.35}, "Zr": {"coordination": 6.8, "bond_A": 2.148, "bader_charge_e": 2.69}, "O": {"coordination": 3.4, "bond_A": 2.137, "bader_charge_e": -1.33}}, "mean_stress_in_the_plane_GPa": 1.1}, "r²SCAN": {"a_b_c_A": [5.182, 4.951, 5.251], "angles_deg": [90.0, 89.9, 90.0]}, "PBEsol": {"a_b_c_A": [5.144, 4.929, 5.233], "angles_deg": [90.0, 89.9, 90.0]}, "LDA": {"a_b_c_A": [5.097, 4.895, 5.196], "angles_deg": [90.0, 89.9, 90.0]}, "gap_eV": {"r²SCAN+rVV10": 3.37, "r²SCAN": 3.35, "PBEsol": 2.99, "LDA": 3.02, "HSE06": 4.63}, "last_filled_and_first_empty_levels'_shifts_from_the_polar_phase_eV": {"HSE06": [-0.12, -0.23]}}, "tetragonal (P4₂/nmc)": {"search": "PET-MAD relaxed 18 starts, of which 18 kept this phase, and r²SCAN+rVV10 refined 4.", "r²SCAN+rVV10": {"a_b_c_A": [5.159, 4.94, 5.242], "angles_deg": [88.5, 89.6, 90.0], "volume_per_cation_site_A3": 33.38, "by_element": {"Ti": {"coordination": 4.2, "bond_A": 1.881, "bader_charge_e": 2.33}, "Zr": {"coordination": 6.5, "bond_A": 2.137, "bader_charge_e": 2.69}, "O": {"coordination": 3.1, "bond_A": 2.118, "bader_charge_e": -1.33}}, "mean_stress_in_the_plane_GPa": -3.0, "rms_shift_from_the_pure_phase_A": 0.16, "share_of_Hf_and_Zr_with_eight_bonds_of_those_that_vacancies_allow": 0.8}, "r²SCAN": {"a_b_c_A": [5.182, 4.951, 5.276], "angles_deg": [87.3, 89.6, 90.0]}, "PBEsol": {"a_b_c_A": [5.144, 4.929, 5.225], "angles_deg": [88.2, 89.5, 90.0]}, "LDA": {"a_b_c_A": [5.097, 4.895, 5.143], "angles_deg": [89.4, 89.7, 90.0]}, "gap_eV": {"r²SCAN+rVV10": 3.9, "r²SCAN": 3.93, "PBEsol": 3.48, "LDA": 3.39, "HSE06": 5.18}, "last_filled_and_first_empty_levels'_shifts_from_the_polar_phase_eV": {"HSE06": [-0.15, 0.3]}}, "best-oriented polar": {"search": "PET-MAD relaxed 18 starts, of which 18 kept this phase, and r²SCAN+rVV10 refined 2.", "r²SCAN+rVV10": {"a_b_c_A": [5.159, 4.94, 5.28], "volume_per_cation_site_A3": 33.64, "by_element": {"Ti": {"coordination": 5.6, "bond_A": 2.001, "bader_charge_e": 2.35}, "Zr": {"coordination": 6.7, "bond_A": 2.143, "bader_charge_e": 2.69}, "O": {"coordination": 3.3, "bond_A": 2.13, "bader_charge_e": -1.33}}, "mean_stress_in_the_plane_GPa": -0.1}, "r²SCAN": {"a_b_c_A": [5.182, 4.951, 5.303]}, "PBEsol": {"a_b_c_A": [5.144, 4.929, 5.265]}, "LDA": {"a_b_c_A": [5.097, 4.895, 5.217]}, "gap_eV": {"r²SCAN+rVV10": 3.43, "r²SCAN": 3.43, "PBEsol": 3.04, "LDA": 3.06, "HSE06": 4.7}, "last_filled_and_first_empty_levels'_shifts_from_the_polar_phase_eV": {"HSE06": [-0.04, -0.07]}}, "non-polar orthorhombic (Pbcn)": {"not_found": "It wasn't found without stress, so it wasn't tried as a film."}}, "r²SCAN+rVV10_structure_of_the_polar_phase": {"cell_A": [[10.318, 0.0, 0.0], [0.0, 9.879, 0.0], [-0.002, -0.043, 10.263]], "fractional_positions": {"Ti": "0.0184 0.0067 0.9998; 0.2315 0.5064 0.2505", "Zr": "0.0165 0.0096 0.4997; 0.9857 0.2391 0.2477; 0.9844 0.2394 0.7512; 0.0178 0.5105 0.0027; 0.0169 0.5085 0.4974; 0.9877 0.7416 0.2506; 0.9845 0.7416 0.7496; 0.2325 0.0106 0.2475; 0.2327 0.0084 0.7526; 0.2627 0.2415 0.0003; 0.2652 0.2417 0.4999; 0.2332 0.5104 0.7491; 0.2654 0.7409 0.0022; 0.2648 0.7376 0.4963; 0.5148 0.0113 0.0015; 0.5149 0.0089 0.4999; 0.4846 0.2434 0.2527; 0.4836 0.2412 0.7501; 0.5154 0.5102 0.9999; 0.5156 0.5096 0.4990; 0.4821 0.7376 0.2490; 0.4832 0.7407 0.7494; 0.7347 0.0091 0.2485; 0.7343 0.0107 0.7505; 0.7687 0.2382 0.9988; 0.7662 0.2402 0.4997; 0.7355 0.5097 0.2494; 0.7347 0.5103 0.7519; 0.7661 0.7443 0.0027; 0.7658 0.7401 0.5000", "O": "0.1303 0.1471 0.1247; 0.1189 0.1464 0.3755; 0.1319 0.1463 0.6269; 0.1135 0.1423 0.8803; 0.0698 0.4151 0.1880; 0.1884 0.4135 0.4262; 0.0656 0.4111 0.6799; 0.1842 0.4117 0.9299; 0.1375 0.6412 0.1303; 0.1203 0.6434 0.3733; 0.1301 0.6476 0.6250; 0.1178 0.6496 0.8779; 0.0629 0.9129 0.1741; 0.1835 0.9095 0.4278; 0.0641 0.9126 0.6823; 0.1804 0.9166 0.9401; 0.3805 0.1107 0.1270; 0.3677 0.1023 0.3755; 0.3803 0.1023 0.6265; 0.3666 0.1050 0.8769; 0.3112 0.3502 0.1908; 0.4384 0.3337 0.4388; 0.3143 0.3382 0.6839; 0.4345 0.3374 0.9363; 0.3793 0.6021 0.1254; 0.3643 0.5968 0.3690; 0.3801 0.6028 0.6229; 0.3682 0.6038 0.8747; 0.3155 0.8399 0.1824; 0.4353 0.8333 0.4345; 0.3123 0.8366 0.6840; 0.4328 0.8399 0.9328; 0.6327 0.1479 0.1258; 0.6187 0.1464 0.3748; 0.6305 0.1472 0.6250; 0.6183 0.1473 0.8755; 0.5649 0.4135 0.1849; 0.6865 0.4125 0.4330; 0.5642 0.4141 0.6851; 0.6865 0.4130 0.9349; 0.6320 0.6471 0.1250; 0.6184 0.6463 0.3748; 0.6310 0.6467 0.6252; 0.6185 0.6487 0.8760; 0.5631 0.9127 0.1835; 0.6861 0.9132 0.4350; 0.5638 0.9130 0.6841; 0.6847 0.9142 0.9352; 0.8867 0.0977 0.1193; 0.8697 0.1025 0.3730; 0.8808 0.1027 0.6245; 0.8710 0.1020 0.8755; 0.8175 0.3362 0.1827; 0.9365 0.3357 0.4336; 0.8141 0.3367 0.6853; 0.9357 0.3407 0.9328; 0.8838 0.6045 0.1265; 0.8694 0.6027 0.3755; 0.8817 0.6026 0.6259; 0.8697 0.6101 0.8778; 0.8131 0.8343 0.1889; 0.9368 0.8361 0.4349; 0.8141 0.8367 0.6865; 0.9382 0.8514 0.9398"}}, "run_times": ["one phase's search with PET-MAD, and its r²SCAN+rVV10 relaxations in our DFT code, 5 runs (96 atoms): 165 to 305 s each on 4 vCPUs (AMD EPYC).", "one phase's search with PET-MAD, and its r²SCAN+rVV10 relaxations in our DFT code, 5 runs (96 atoms): 132 to 259 s each on 8 vCPUs (AMD EPYC).", "tighter r²SCAN+rVV10 relaxations of the phases in our DFT code, 6 runs (96 atoms): 54 to 152 s each on 8 vCPUs (AMD EPYC, Intel Xeon).", "one phase's r²SCAN+rVV10 relaxations in our DFT code as a clamped film, with starts and steps from PET-MAD, 5 runs (96 atoms): 143 to 651 s each on 8 vCPUs (AMD EPYC, Intel Xeon).", "r²SCAN+rVV10 single points in our DFT code, with a search for lower electronic states and Bader charges (96 atoms): 3,539 s on 8 vCPUs (Intel Xeon).", "the phases, bands and saddle relaxed again in r²SCAN, in our DFT code, with steps from PET-MAD (96 atoms): 1,960 s on 8 vCPUs (Intel Xeon).", "tighter r²SCAN relaxations of the phases in our DFT code (96 atoms): 262 s on 8 vCPUs (Intel Xeon).", "r²SCAN single points in our DFT code, with a search for lower electronic states (96 atoms): 824 s on 8 vCPUs (Intel Xeon).", "the phases, bands and saddle relaxed again in PBEsol, in our DFT code, with steps from PET-MAD (96 atoms): 1,650 s on 8 vCPUs (Intel Xeon).", "tighter PBEsol relaxations of the phases in our DFT code (96 atoms): 192 s on 8 vCPUs (Intel Xeon).", "PBEsol single points in our DFT code, with a search for lower electronic states (96 atoms): 214 s on 8 vCPUs (Intel Xeon).", "the phases, bands and saddle relaxed again in LDA, in our DFT code, with steps from PET-MAD (96 atoms): 1,320 s on 8 vCPUs (AMD EPYC).", "tighter LDA relaxations of the phases in our DFT code (96 atoms): 164 s on 8 vCPUs (Intel Xeon).", "LDA single points in our DFT code, with a search for lower electronic states (96 atoms): 739 s on 8 vCPUs (Intel Xeon).", "HSE06 single points in our DFT code, with a search for lower electronic states (96 atoms): 3,208 s on 16 vCPUs (Intel Xeon)."]}